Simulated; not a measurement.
{"formula": "NaLi3Zn4F12", "space_group": "Im-3", "property": "orbital make-up of the electronic states", "method": {"name": "r²SCAN, with Löwdin's projections of the states", "program": "our DFT code", "known_error": "In our tests on 61 crystals, our DFT code and VASP agreed within 0.05 eV on a centre and 1 point on a share nine times in ten, but another choice of orbitals often changes a share by 10 to 60% of itself, and typically moves a centre by 0.1 eV, or by 0.3 for an early metal's d and 0.7 for a metal's p."}, "notes": ["Our DFT code projects the states on free atoms' orbitals, made orthogonal by Löwdin's method, and our own script averages over energy, so counts and shares are approximate.", "A shell's centre is the mean energy of the middle 80% of its filled states, over all its element's atoms, and its marks are the means around their 10% and 90% points. Its count includes its share of the bonds, so a formally empty shell has one too.", "What a shell has below the lowest energy that is counted, as in the 2s bands of N, O and F, is left out, so its count can be short.", "In our tests against measurement (in arXiv:1505.05245 and arXiv:2007.11150), r²SCAN put the d states of Zn and Cd 1.6 to 3.2 eV too high.", "Energies are from the valence-band top, and states are counted down to −12 eV, or −17 for Zn 3d. A shell may have gaps between its marks, so its centre is a mean and needn't be a level. Weight in a distant band can pull a mark far out, and the centre too.", "The shares of the highest filled and the lowest empty state are means over any states that are degenerate with them. Those within 0.3 eV can differ, since a flatter band nearby can outweigh that state.", "The remaining notes are on the crystal's structure and ground state.", "The gap of a halide in r²SCAN is typically 25 to 35% too narrow, by our tests."], "caution": "Some of these results are doubtful; see the notes after them.", "structure": {"cell": {"a": 7.551}, "sites": [["Na", "2a", 0, 0, 0], ["Li", "6b", 0, 0.5, 0.5], ["Zn", "8c", 0.25, 0.25, 0.25], ["F", "24g", 0, 0.1756, 0.3095]], "relaxed_in": "r²SCAN", "starting_structure": "a calculated one from the Alexandria database"}, "values": {"filled_shells": {"Zn 3d": {"electrons_per_atom": 10.0, "centre_eV": -3.07, "lower_mark_eV": -4.8, "upper_mark_eV": -1.0}, "F 2p": {"electrons_per_atom": 5.8, "centre_eV": -2.88, "lower_mark_eV": -4.9, "upper_mark_eV": -1.1}}, "shares_within_0.3_eV_of_the_valence_band_top_percent": {"F 2p": 57, "Zn 3d": 43, "the rest": 1}, "shares_within_0.3_eV_of_the_conduction_band_bottom_percent": {"F 2p": 5, "the rest": 95}, "shares_of_the_highest_filled_state_percent": {"F 2p": 57, "Zn 3d": 42}, "shares_of_the_lowest_empty_state_percent": {"F 2p": 3, "the rest": 97}}, "ground_state": {"method": "r²SCAN", "program": "our DFT code", "energy_above_hull_meV_per_atom": 34, "magnetic_order": "none"}, "notes_on_the_results": {"notes": ["The rest of the states lies in shells that aren't named, such as most elements' outer s, or in no orbital, as between the atoms. At the conduction-band bottom it is so large that the named shells are a poor description. Most metals' empty p shells aren't projected on, so their neighbours' counts and shares take in part of that weight."]}, "run_times": {"this_property": ["Our DFT code, r²SCAN single point with density of states (20 atoms, 5×5×5 k-mesh, 11×11×11 k-mesh for the density of states): 14 s on 16 vCPUs (Intel Xeon)."]}}